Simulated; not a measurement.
{"material": "amorphous Al₆₇Si₂₈Ca₅ oxide", "family": "silicate glasses and oxynitrides", "design": {"base": "Al", "second": "Ca", "second_percent": 5, "third": "Si", "third_percent": 28, "fourth": null, "fourth_percent": 0, "nitrogen": 0}, "nominal_atomic_percent": {"Al": 25.62, "Ca": 1.91, "O": 61.76, "Si": 10.71}, "method": "One cell of this glass, which learned potentials quenched from the melt and DFT then relaxed. One cell's values scatter about the glass's. Springs kept the hot anions from pairing. So fast a quench leaves more disorder than a real glass has, and the composition may really crystallise or unmix. VASP then calculated the cells in r²SCAN+rVV10 at one k-point, without spin. A cell counts as relaxed if no force is over 0.15 eV/Å. A learned potential proposes how the ions follow a strain or a field, and directions in which it slides are pinned. That can leave one cell's modulus a fifth too high. The moduli are Voigt's averages, an upper bound. Neighbours are counted within 1.32 times the cation's usual distance to its three nearest anions, and their means are over the cations. The mean bond length averages each kind of bond's median. The formation energy is from the elements' crystals and molecules, whose runs had their own cutoff and k-meshes, with no correction. The electrons' responses are plain r²SCAN's. The spectrum is of independent electrons on a finer mesh, with the empty bands raised by HSE06's shift. Tauc's line is fitted where α is 30,000 to 200,000 per cm, and no gap is given where it ends well below the cells' lowest transitions. The index is at 633 nm, from ε∞ in a finite field, with that spectrum's dispersion.", "check_against_measurements": {"summary": "Against measurements on dense films and bulk glasses of oxides and oxynitrides, this method's mean error, and its root-mean-square error in a change, were: density 1% low and 5% (45 cases); Young's modulus 18% low and 21% (29 cases); index 1% high and 3% (34 cases); dielectric constant κ 3% low and 37% (76 cases); Tauc gap 13% low and 23% (31 cases, and 1 with no value). Over amorphous materials of all sorts, they were 1% high and 2% for 50 bond lengths, and 1% high and 13% for 53 coordination numbers. No formation energy or thermal conductivity was compared.", "properties": {"density": {"bar": "met", "least_change_taken_as_resolved": "12%"}, "Young's modulus": {"bar": "missed, with an error in a change of 21% (23% among films), against a bar of 11% and 64% for predicting no change", "least_change_taken_as_resolved": "26%"}, "refractive index": {"bar": "missed, with an error in a change of 4.1% among films, against a bar of 3.5% and 19% for predicting no change", "least_change_taken_as_resolved": "7%"}, "dielectric constant κ": {"bar": "missed, with an error in a change of 37% (45% among films), against a bar of 15% and 90% for predicting no change", "least_change_taken_as_resolved": "57%"}, "Tauc gap": {"bar": "missed, with an error in a change of 23%, against a bar of 9% and 39% for predicting no change", "least_change_taken_as_resolved": "26%"}, "mean bond length": {"bar": "missed, with an error in a change of 2.7% among films, against a bar of 2% and 22% for predicting no change", "least_change_taken_as_resolved": "4%"}, "mean coordination number": {"bar": "missed, with an error in a change of 13% (15% among films), against a bar of 10% and 69% for predicting no change", "least_change_taken_as_resolved": "17%"}}}, "atoms_in_the_cell": {"Al": 26, "Ca": 2, "O": 63, "Si": 11}, "density_g_per_cm3": 3.01, "youngs_modulus_gpa": 117.243, "mean_coordination": 4.487, "mean_bond_length_angstrom": 1.794, "formation_energy_ev_per_atom": -3.154, "bulk_modulus_gpa": 82.788, "shear_modulus_gpa": 46.379, "failures": [], "structure_from_the_learned_potential": {"cubic_cell_side_angstrom": 10.507, "positions_angstrom": {"Al": [[1.855, 7.16, 3.628], [0.951, 4.52, 3.632], [3.926, 4.581, 6.833], [10.364, 1.705, 7.938], [8.156, 3.154, 3.631], [5.219, 0.729, 9.59], [6.187, 4.721, 5.508], [10.435, 7.25, 9.091], [0.99, 1.672, 4.806], [6.973, 2.997, 7.604], [4.164, 9.329, 7.498], [0.89, 3.064, 10.424], [3.409, 9.854, 1.537], [2.519, 6.721, 8.166], [9.327, 3.441, 6.039], [2.904, 1.761, 7.911], [7.816, 6.103, 10.154], [9.258, 9.629, 7.608], [7.079, 9.52, 3.338], [1.563, 9.632, 8.84], [3.583, 2.734, 4.788], [9.755, 4.34, 8.61], [4.592, 7.337, 5.502], [5.281, 4.121, 2.795], [5.337, 1.282, 2.153], [1.508, 5.918, 1.132]], "Ca": [[7.672, 6.539, 3.556], [8.335, 0.186, 0.258]], "O": [[9.784, 8.025, 0.075], [8.793, 3.001, 7.956], [0.112, 4.907, 2.043], [7.485, 1.762, 4.376], [5.473, 8.29, 7.761], [2.043, 0.003, 2.363], [9.851, 3.988, 10.408], [3.904, 8.176, 1.422], [0.636, 1.741, 0.919], [9.319, 0.525, 8.669], [4.923, 1.253, 5.267], [0.842, 8.441, 4.367], [4.401, 10.339, 3.159], [6.115, 2.277, 9.365], [9.597, 9.768, 5.909], [10.502, 1.201, 3.493], [1.861, 3.139, 4.245], [3.586, 6.42, 6.64], [6.096, 6.48, 5.303], [1.681, 9.434, 0.077], [9.185, 6.002, 8.985], [7.237, 4.465, 9.818], [3.2, 2.522, 9.46], [0.912, 6.726, 7.418], [10.122, 4.798, 6.817], [6.134, 8.065, 2.899], [5.608, 4.191, 7.276], [2.565, 0.823, 5.013], [4.438, 0.589, 0.689], [2.243, 5.598, 2.742], [10.446, 2.032, 6.184], [1.111, 5.858, 4.864], [6.637, 9.923, 4.989], [6.707, 7.379, 9.974], [5.993, 2.984, 1.398], [4.057, 9.21, 5.717], [3.147, 2.926, 6.633], [4.412, 2.569, 3.125], [6.804, 4.347, 3.716], [6.854, 0.287, 2.116], [0.151, 8.824, 8.306], [6.852, 1.353, 6.955], [6.427, 9.973, 9.583], [9.675, 3.881, 4.315], [4.722, 4.486, 10.337], [4.468, 4.306, 5.003], [10.131, 9.978, 1.597], [4.151, 0.444, 8.179], [8.605, 3.083, 1.954], [8.297, 5.738, 1.329], [2.108, 4.302, 0.364], [7.627, 3.849, 6.033], [2.825, 8.523, 8.26], [1.467, 6.604, 9.871], [9.443, 7.102, 5.529], [1.114, 7.584, 1.904], [0.696, 3.112, 8.675], [8.04, 8.536, 8.053], [3.053, 4.99, 8.445], [3.701, 7.438, 3.904], [8.663, 8.677, 3.627], [5.057, 5.779, 2.273], [1.49, 0.714, 8.067]], "Si": [[9.801, 8.616, 4.814], [6.659, 8.512, 8.835], [9.226, 4.408, 1.342], [0.628, 0.683, 2.129], [3.297, 4.092, 9.766], [3.945, 0.021, 4.705], [6.057, 3.571, 10.389], [6.603, 0.952, 5.439], [0.443, 8.715, 0.933], [4.719, 7.334, 2.528], [0.135, 6.172, 6.129]]}}, "structure_relaxed_by_dft": {"cubic_cell_side_angstrom": 10.5, "positions_angstrom": {"Al": [[1.856, 7.159, 3.625], [0.957, 4.516, 3.623], [3.92, 4.581, 6.82], [10.358, 1.707, 7.932], [8.149, 3.136, 3.612], [5.211, 0.734, 9.582], [6.19, 4.716, 5.506], [10.447, 7.229, 9.086], [0.979, 1.662, 4.8], [6.969, 2.996, 7.603], [4.158, 9.324, 7.492], [0.909, 3.066, 10.413], [3.376, 9.835, 1.511], [2.531, 6.719, 8.157], [9.315, 3.434, 6.025], [2.904, 1.761, 7.901], [7.832, 6.113, 10.154], [9.253, 9.619, 7.624], [7.079, 9.517, 3.329], [1.559, 9.63, 8.834], [3.569, 2.719, 4.784], [9.752, 4.332, 8.594], [4.588, 7.335, 5.488], [5.257, 4.115, 2.825], [5.302, 1.27, 2.155], [1.52, 5.92, 1.131]], "Ca": [[7.676, 6.536, 3.555], [8.305, 0.362, 0.28]], "O": [[9.782, 7.967, 0.086], [8.791, 2.988, 7.952], [0.125, 4.885, 2.037], [7.496, 1.758, 4.393], [5.464, 8.292, 7.781], [2.025, 10.492, 2.365], [9.859, 3.985, 10.393], [3.896, 8.16, 1.403], [0.634, 1.751, 0.922], [9.331, 0.525, 8.683], [4.916, 1.248, 5.26], [0.846, 8.438, 4.374], [4.379, 10.325, 3.145], [6.128, 2.274, 9.377], [9.595, 9.77, 5.924], [10.474, 1.186, 3.493], [1.85, 3.128, 4.239], [3.582, 6.41, 6.62], [6.091, 6.474, 5.292], [1.683, 9.426, 0.081], [9.192, 5.99, 8.97], [7.249, 4.468, 9.827], [3.21, 2.525, 9.447], [0.921, 6.716, 7.414], [10.115, 4.788, 6.805], [6.138, 8.061, 2.885], [5.596, 4.179, 7.274], [2.557, 0.822, 5.013], [4.415, 0.582, 0.679], [2.249, 5.596, 2.743], [10.439, 2.035, 6.177], [1.1, 5.855, 4.85], [6.622, 9.907, 4.981], [6.703, 7.371, 9.978], [5.973, 2.985, 1.412], [4.055, 9.197, 5.713], [3.141, 2.928, 6.623], [4.385, 2.558, 3.124], [6.801, 4.33, 3.717], [6.838, 0.305, 2.125], [0.149, 8.81, 8.318], [6.842, 1.346, 6.964], [6.437, 9.986, 9.589], [9.657, 3.882, 4.299], [4.735, 4.5, 10.32], [4.474, 4.291, 4.985], [10.102, 9.983, 1.562], [4.151, 0.45, 8.165], [8.6, 3.056, 1.932], [8.302, 5.724, 1.337], [2.12, 4.305, 0.365], [7.622, 3.855, 6.044], [2.817, 8.521, 8.249], [1.49, 6.602, 9.869], [9.436, 7.104, 5.534], [1.11, 7.583, 1.914], [0.707, 3.113, 8.663], [8.028, 8.528, 8.042], [3.06, 4.992, 8.434], [3.701, 7.443, 3.892], [8.662, 8.68, 3.629], [5.055, 5.768, 2.275], [1.491, 0.715, 8.056]], "Si": [[9.797, 8.622, 4.821], [6.659, 8.516, 8.849], [9.23, 4.393, 1.337], [0.613, 0.679, 2.124], [3.309, 4.098, 9.758], [3.936, 0.011, 4.695], [6.065, 3.577, 10.399], [6.596, 0.943, 5.443], [0.429, 8.703, 0.931], [4.72, 7.328, 2.515], [0.134, 6.166, 6.125]]}}, "run_times": ["melt and quench on the learned potential PET-MAD-S 1.6 (with VASP's single points, to correct its pressure), 6 runs (99 to 102 atoms): 7,522 to 7,965 s each on 4 vCPUs (AMD EPYC).", "r²SCAN+rVV10 relaxation in VASP, 6 runs (99 to 102 atoms): 254 to 448 s each on 16 vCPUs (AMD EPYC, Intel Xeon).", "r²SCAN response to a field in VASP, 4 runs (102 atoms): 519 to 1,232 s each on 16 vCPUs (AMD EPYC, Intel Xeon).", "r²SCAN+rVV10 force constants in VASP, 4 runs (102 atoms): 653 to 787 s each on 16 vCPUs (AMD EPYC).", "r²SCAN+rVV10 elastic constants in VASP, 6 runs (99 to 102 atoms): 827 to 1,091 s each on 16 vCPUs (AMD EPYC, Intel Xeon).", "HSE06 levels in VASP, 4 runs (102 atoms): 127 to 147 s each on 16 vCPUs (AMD EPYC, Intel Xeon).", "r²SCAN optical spectrum in VASP, 4 runs (102 atoms): 484 to 588 s each on 16 vCPUs (AMD EPYC, Intel Xeon)."]}